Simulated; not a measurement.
{"formula": "PbB4O7", "space_group": "Pmn2_1", "property": "point defect", "of": {"defect": "Cl on O's site", "site": ["O", "2a", 0, 0.7641, 0.3852]}, "method": {"name": "DD-RSH-CAM supercell at one k-point, with the atoms held where r²SCAN left them after a search in PBEsol, and corrected for its size", "program": "VASP 6.6.1, with our DFT code for the band gap and the permittivities, and pydefect 0.10.1 for the correction", "known_error": "Seventeen donors' levels were 0.19 eV from measured ones on average, but the six deeper than 0.1 eV were 0.4 off and the worst 1.7."}, "notes": ["Only the nearest neighbours are listed, so longer bonds may be left out.", "In our tests on nine oxides of Zn, Cd or main-group metals, DD-RSH-CAM's gap was always wider than the measured one, by 0.7 eV on average. So this gap may be too wide, and levels may lie nearer one edge or both than is given.", "The remaining notes are on the crystal's structure and ground state.", "The gap in r²SCAN is typically 20 to 30% too narrow, by our tests.", "With spin–orbit coupling a gap in r²SCAN is usually too narrow, so it needn't be nearer the real one than the gap without."], "caution": "Some of these results are doubtful; see the notes after them.", "values": {"host_band_gap_eV": 6.88, "stable_charges": [1, -1], "further_charges_may_be_stable": true, "transition_levels": [{"charges": "+1/-1", "above_valence_band_eV": 6.31, "below_conduction_band_eV": 0.57}]}, "structure": {"cell": {"a": 10.858, "b": 4.46, "c": 4.249}, "sites": [["Pb", "2a", 0, 0.1962, 0], ["B", "4b", 0.1221, 0.6741, 0.4926], ["B", "4b", 0.2485, 0.8233, 0.9653], ["O", "2a", 0, 0.7641, 0.3852], ["O", "4b", 0.1367, 0.7304, 0.8245], ["O", "4b", 0.1446, 0.3609, 0.419], ["O", "4b", 0.2194, 0.872, 0.3197]], "relaxed_in": "r²SCAN", "starting_structure": "a measured one from the Crystallography Open Database"}, "ground_state": {"method": "r²SCAN", "program": "our DFT code", "energy_above_hull_meV_per_atom": 0, "magnetic_order": "none"}, "notes_on_the_results": {"notes": ["Charges from +1 to −1 were calculated, in a supercell of 120 atoms whose images lie 9.6 Å apart. There, at one mean-value k-point, away from Γ, VASP relaxed 13 defect structures with PBEsol, and then, with r²SCAN, the best at each charge that the defect held. A relaxation stops, often at its first step in the second functional, once it is predicted to gain under 4 meV more in the first or 8 meV in the second, and that gain is counted. One that runs out of steps may have up to 50 meV left. The size correction (after Kumagai and Oba) uses a static permittivity of 12 to 22 by axis. Of three sites it is on the one that is lowest at a charge of +1, by 0.47 and 1.22 eV in PBEsol. Its other charges were started only there, and on another site its levels may differ. Of the four sites that O has, only three were calculated.", "VASP then ran DD-RSH-CAM on three of the defect's structures and on the perfect cell, with the atoms held. Those are the states that were stable in r²SCAN or might become so, and the hybrid hasn't tested any other charge. The valence-band top is the perfect cell's highest level, moved by r²SCAN's step from its k-point to the true top, and the gap of 6.9 eV is DD-RSH-CAM's by our DFT code. These values leave out spin–orbit coupling, which narrows the ground state's gap by 0.58 eV. DD-RSH-CAM's share of exact exchange falls from 100% at short range to 27% at long range, which is the inverse of the crystal's electronic permittivity, and is half way between at 0.3 Å.", "As the Fermi level rises through the gap, the defect's charge goes from +1 to −1. (+1/−1) lies 6.31 eV above the valence-band top and 0.57 eV below the conduction-band bottom. It takes more than one electron at once, but there the charge 0 lies 0.03 eV higher, so near that a negative U isn't shown.", "Counting from the valence-band top, the study from r²SCAN's energies, in HSE06's gap of 5.6 eV, has (+1/0) at 5.17 eV. That puts (+1/0) 0.46 eV below HSE06's conduction-band bottom. That study's energy at a charge of 0 isn't plain r²SCAN's, whose self-interaction tends to spread a carrier. The trapped electron's energy is taken from its orbital, as calculated in the same structure without that carrier.", "At a charge of +1, it has 2 B at 1.94 Å and 1 Pb at 2.70 Å, where O had 2 B at 1.46 Å and 1 Pb at 2.53 Å, and lies 0.3 Å off the site. At a charge of −1, it has 2 B at 1.81 to 2.70 Å and 1 Pb at 2.71 Å, where O had 2 B at 1.46 Å and 1 Pb at 2.53 Å, and one B atom has moved 1.2 Å away from the defect's site.", "With self-interaction taken out, the study in r²SCAN traps an electron 0.46 eV from the conduction-band bottom, at a charge of 0. Methods can differ by half an eV or more on such a carrier, even on one structure.", "No starting structure put a second electron into the first one's distortion, so a state with two may lie lower than any here, which would deepen its level or add one."]}, "run_times": {"this_property": ["Our DFT code, r²SCAN DFPT permittivity and Born charges with their ground state (24 atoms, 60 k-points, further k-points of its own for the field's response): 13 s on 16 vCPUs (AMD EPYC).", "Our DFT code, RPA@r²SCAN dielectric matrix at one q-point with its ground state (24 atoms, 4 k-points, 858 empty bands, 150 eV screening cutoff): 24 s on 16 vCPUs (Intel Xeon).", "Our DFT code, DD-RSH-CAM single point (24 atoms, 36 k-points): 37 s on 16 vCPUs (Intel Xeon).", "Our DFT code, DD-RSH-CAM's screened stand-in single point with band energies (24 atoms, 36 k-points, bands at 3 k-points): 79 s on 16 vCPUs (Intel Xeon).", "Our DFT code, r²SCAN single point (24 atoms, 60 k-points): 11 s on 4 vCPUs (AMD EPYC).", "Our DFT code, HSE06 single point with band energies (24 atoms, 36 k-points, bands at 3 k-points): 42 s on 16 vCPUs (AMD EPYC).", "Our DFT code, r²SCAN single point with band energies (24 atoms, 147 k-points, bands at 4 k-points): 23 s on 4 vCPUs (Intel Xeon).", "Our DFT code, r²SCAN DFPT Γ-point phonons, permittivity and Born charges with their ground state (24 atoms, 60 k-points, further k-points of its own for the field's response): 50 s on 16 vCPUs (AMD EPYC).", "pydefect, finite-size charge corrections, 21 runs: 1 to 3 s each on 4 vCPUs (AMD EPYC), summing to 40 s.", "Its runs, timed or not, include those on the perfect crystal, and the semilocal search for the defect's structures."]}}